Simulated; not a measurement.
{"formula": "Tl2SmHoS4", "space_group": "P2/m", "property": "refractive index and optical absorption", "method": {"name": "r²SCAN+rVV10 by independent particles, moved to HSE06's gap, without excitons, local fields, phonons or spin–orbit coupling", "program": "our DFT code", "known_error": "We have no test with 4f electrons held in the core, and in our tests on 54 other crystals with direct gaps over 1.2 eV, it missed the refractive index measured below the gap by 3% on average."}, "notes": ["If p, d or f levels of Tl form a band edge, spin–orbit coupling mixes them, which can brighten a weak or forbidden transition, though not one that parity forbids, and can shrink the spread between polarisations. The 4f electrons of Sm and Ho are held in the core, so every transition from or to them is missing, and the real crystal can absorb light below these onsets.", "Spin–orbit coupling, which is left out, narrows the band gap by an estimated 0.12 eV, but hardly changes the least direct one.", "The onsets share the error of HSE06's gap. In our tests on six semiconductors with 4f electrons in the core, HSE06's gap was narrower than the measured one, mostly an edge of absorption, by 0.35 eV on average and by up to 0.6.", "Coordinates of k are in the reciprocal axes of the conventional cell.", "The remaining notes are on the crystal's structure and ground state.", "Sm and Ho are calculated as trivalent, with their 4f electrons held in the core, so those moments and levels are left out. Their PAW files are pslibrary's, regenerated with an added f projector that was set by agreement with VASP.", "Sm's empty 4f level may really lie below the conduction band, and narrow the gap.", "The gap in r²SCAN+rVV10 is typically 20 to 30% too narrow, by our tests.", "With spin–orbit coupling a gap in r²SCAN+rVV10 is usually too narrow, so it needn't be nearer the real one than the gap without.", "The ground state's values with spin–orbit coupling are our DFT code's without it, plus the changes that VASP finds in r²SCAN, since our DFT code can't add it with our PAW files that hold 4f electrons in the core."], "caution": "The crystal's structure or ground state is in some doubt; see the notes after the results.", "values": {"refractive_index_at_long_wavelengths": 2.59, "electronic_permittivity": 6.69, "refractive_index_at_589_nm": 2.77, "refractive_index_at_589_nm_by_polarisation": {"along b": 2.74, "along a": 2.74, "perpendicular to the ab plane": 2.82}, "birefringence_at_long_wavelengths": 0.066, "birefringence_at_589_nm": 0.084, "abbe_number": null, "onset_of_direct_absorption_at_1_per_μm_eV": 3.14, "onset_above_band_gap_eV": 1.09, "onset_of_direct_absorption_at_10_per_μm_eV": 3.73, "direct_absorption_at_589_nm_per_μm": 0, "efficiency_of_an_ideal_solar_cell_0.5_μm_thick_by_direct_absorption_percent": 2.5}, "structure": {"cell": {"a": 6.969, "b": 4.022, "c": 7.805, "beta": 107.3}, "sites": [["Tl", "1a", 0, 0, 0], ["Tl", "1e", 0.5, 0.5, 0], ["Sm", "1f", 0, 0.5, 0.5], ["Ho", "1g", 0.5, 0, 0.5], ["S", "2m", 0.2407, 0, 0.7031], ["S", "2n", 0.2728, 0.5, 0.2997]], "relaxed_in": "r²SCAN+rVV10", "starting_structure": "a calculated one from the Alexandria database"}, "ground_state": {"method": "r²SCAN+rVV10", "program": "our DFT code", "energy_above_hull_meV_per_atom": 3, "magnetic_order_without_4f_moments": "none"}, "notes_on_the_results": {"notes": ["Every transition is moved up by 0.43 eV, which makes the least direct gap 2.29 eV, as in HSE06. The band gap in HSE06 is 2.05 eV, and without phonons nothing is absorbed between the two.", "The transition across r²SCAN+rVV10's least direct gap, at the zone-boundary point k = (0, 0, 0.5), is weak: its Kane energy 2|p|²/m is 0.03 eV, as a mean over polarisations. The first transition at that point whose mean Kane energy is 1 eV or more lies 1.76 eV higher.", "Direct absorption that is under 1 per μm, but can still matter in a thick piece, begins at the least direct gap of 2.29 eV.", "Some polarisation reaches 1 per μm at 3.09 eV, and at 3.27 eV all of them do, a spread of 0.19 eV. The first polarisation lies nearly perpendicular to the ab plane and the last at 5° from a, 79° apart.", "Up to 9 eV, the mean ε₂, smoothed by 0.1 eV, has a peak of 14 at 4.6 eV.", "The mean index rises by 0.1552 from 656 to 486 nm, for an Abbe number of 11.4, which doesn't count, since the crystal absorbs at or near those wavelengths.", "Sunlight (AM1.5G) offers 13.6 mA/cm² above the band gap of 2.05 eV, of which a film 500 nm thick on a mirror, with no reflection at its front, absorbs 1.6 by direct transitions. With only the radiative loss of a perfect absorber with that gap, a film's efficiency would be 2.5%.", "The remaining notes are on the crystal's structure and ground state.", "The ground state's band edges weren't searched for again with spin–orbit coupling, so its gap with that may be too wide."]}, "run_times": {"this_property": ["Our DFT code, HSE06 single point with band energies (8 atoms, 50 k-points, bands at 6 k-points): 2.8 min on 16 vCPUs (Intel Xeon).", "Our DFT code, r²SCAN+rVV10 single point with independent-particle optics (8 atoms, 80 k-points, 85 bands, k·p interpolation between the k-points): 60 s on 4 vCPUs (Intel Xeon).", "Our DFT code, r²SCAN+rVV10 single point with independent-particle optics (8 atoms, 80 k-points, 1 k-point for the optics, 25 empty bands): 25 s on 4 vCPUs (Intel Xeon).", "Together these used 50 vCPU-minutes."]}}